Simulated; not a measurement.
{"formula": "Cu2CdSnSe2S2", "space_group": "C2", "property": "point defect", "of": {"defect": "S on Se's site"}, "method": {"name": "HSE06 supercell at one k-point, with the atoms held where r²SCAN left them after a search in PBEsol, and corrected for its size", "program": "VASP 6.6.1, with our DFT code for the band gap and the permittivities, and pydefect 0.10.1 for the correction"}, "notes": ["Charges from +2 to −2 were calculated, in a supercell of 48 atoms whose images lie 10.6 Å apart. There, at one mean-value k-point, away from Γ, VASP relaxed 16 defect structures with PBEsol, and then, with r²SCAN, the best at each charge that the defect held. A relaxation stops, often at its first step in the second functional, once it is predicted to gain under 4 meV more in the first or 8 meV in the second, and that gain is counted. One that runs out of steps may have up to 50 meV left. The size correction (after Kumagai and Oba) uses a static permittivity of 12.2 to 12.8 by axis, from our DFT code's perturbation theory with r²SCAN. That functional gives this crystal a direct gap of only 0.12 eV, so the permittivity is a rough one, from a coarse k-mesh that avoids the points of high symmetry.", "VASP then ran HSE06 on one of the defect's structures and on the perfect cell, with the atoms held. Those are the states that were stable in r²SCAN or might become so, and the hybrid hasn't tested any other charge. The valence-band top is the perfect cell's highest level, moved by r²SCAN's step from its k-point to the true top, and the gap of 0.9 eV is HSE06's by our DFT code. These values leave out spin–orbit coupling, which hardly changes the ground state's gap.", "An electron that might trap itself beside it wasn't sought. Only the nearest neighbours are listed, so longer bonds may be left out.", "The remaining notes are on the crystal's structure and ground state.", "r²SCAN puts Cu's and Ag's filled d levels too high, so such a compound's gap is typically 0.6 to 1.1 eV too narrow, and can close."], "structure": {"cell": {"a": 12.514, "b": 5.706, "c": 5.722, "beta": 116.73}, "sites": [["Cu", "4c", 0.2497, 0, 0.7203], ["Cd", "2a", 0, 0.992, 0], ["Sn", "2b", 0, 0.5105, 0.5], ["Se", "4c", 0.143, 0.2598, 0.8858], ["S", "4c", 0.1374, 0.7453, 0.3945]], "relaxed_in": "r²SCAN", "starting_structure": "a calculated one from the Open Quantum Materials Database"}, "values": {"host_band_gap_eV": 0.86, "stable_charges": [0], "transition_levels": []}, "ground_state": {"method": "r²SCAN", "program": "our DFT code", "energy_above_hull_meV_per_atom": 16, "magnetic_order": "none"}, "notes_on_the_results": {"notes": ["The defect is neutral at every Fermi level, with no level found in the gap. No positive state was found to be stable in the gap. No negative state was found to be stable in the gap.", "Counting from the valence-band top, the study from r²SCAN's energies, in the same gap, has no level in the gap.", "At a charge of 0, it has 2 Cu at 2.31 Å, 1 Sn at 2.47 Å and 1 Cd at 2.57 Å, where Se had 2 Cu at 2.45 Å, 1 Sn at 2.56 Å and 1 Cd at 2.65 Å."], "on_the_method": {"known_error": "This sort of defect wasn't checked systematically, but donors' levels deeper than 0.1 eV were 0.3 eV from measured ones on average, and anion vacancies' 0.5 eV."}}, "run_times": {"this_property": ["Our DFT code, r²SCAN single point (8 atoms, 48 k-points): 10 s on 4 vCPUs (AMD EPYC).", "Our DFT code, HSE06 single point with band energies, 2 runs (8 atoms, 75 k-points): 2.0 min (bands at 1 k-point) and 2.0 min (bands at 5 k-points) on 16 vCPUs (AMD EPYC).", "Our DFT code, HSE06 single point (8 atoms, 75 k-points): 82 s on 16 vCPUs (AMD EPYC).", "Our DFT code, r²SCAN single point with band energies (8 atoms, 5×5×5 k-mesh, bands at 4 k-points): 16 s on 4 vCPUs (AMD EPYC).", "Our DFT code, r²SCAN DFPT permittivity and Born charges with their ground state (8 atoms, 48 k-points): 2.9 min on 16 vCPUs (AMD EPYC).", "Our DFT code, r²SCAN DFPT Γ-point phonons with their ground state (8 atoms, 48 k-points): 16 min on 16 vCPUs (AMD EPYC).", "pydefect, finite-size charge corrections, 15 runs: 2 to 3 s each on 4 vCPUs (AMD EPYC), summing to 31 s.", "Its runs, timed or not, include those on the perfect crystal, and the semilocal search for the defect's structures."]}}